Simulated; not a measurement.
{"formula": "CsLi6BiO6", "space_group": "R-3m", "property": "relaxed structure and formation energy", "method": {"name": "r²SCAN", "program": "dft", "known_error": "On oxides and halides in our tests, it missed measured formation enthalpies by 0.07 eV per atom and volumes by 1% on average. Its competing phases and elements may have used any of our builds. Put on one zero, their energies agreed within 0.13 meV per atom in nine of ten, but about one magnetic run in fifty ended in another state."}, "notes": ["A learned potential took the relaxation's first steps, and DFT finished it. No distortion of lower symmetry was looked for, except any that an order of spins or orbitals brings, so the crystal may be unstable against one.", "The values with spin–orbit coupling rest on a further run, with no atom moved. All the others leave it out. In our tests on four compounds of Pb, formation energies lay 0.12 eV per atom below measured enthalpies on average without the coupling, and 0.03 below with it.", "The hull is built from a list of measured and predicted phases of these elements, in the same method. Most of those were relaxed by a learned potential and then loosely by DFT, which in a few left the potential's cell as it was.", "Without spin–orbit coupling, which lowers free atoms of Tl, Pb, Bi and Po, the cohesive energy is too high.", "The formation energy is relative to bcc Cs, bcc Li, rhombohedral Bi and O₂ molecules.", "Our list of phases has no other structure of this formula, so none was compared.", "The gap in r²SCAN is typically 20 to 30% too narrow, by our tests."], "values": {"formation_energy_eV_per_atom": -1.81, "energy_above_hull_meV_per_atom": 0, "cohesive_energy_eV_per_atom": 3.92, "band_gap_eV": 2.29, "gap_is_direct": true, "least_direct_gap_eV": 2.29, "density_g_per_cm3": 5.11, "volume_Å3_per_atom": 11.14, "magnetic_order": "none", "formation_energy_with_spin_orbit_eV_per_atom": -1.778, "band_gap_with_spin_orbit_eV": 2.33, "least_direct_gap_with_spin_orbit_eV": 2.33, "dimensions_of_bonding": 3, "is_polar": false, "nearest_neighbours_Å": {"Li–O": 1.98, "Bi–O": 2.14, "Cs–Li": 3.06}, "neighbours": {"Cs": "12 Li at 3.06 Å and 12 O (6 at 3.11 and 6 at 3.16 Å) [distorted CsO₁₂ icosahedron]", "Li": "4 O (2 at 1.98 and 2 at 2.00 Å), 5 Li (2 at 2.48, 1 at 2.67 and 2 at 2.93 Å), 1 Bi at 2.93 Å and 2 Cs at 3.06 Å", "Bi": "6 O at 2.14 Å [BiO₆ octahedron, angles 85 to 95°]", "O": "4 Li (2 at 1.98 and 2 at 2.00 Å), 1 Bi at 2.14 Å and 2 Cs at 3.11 and 3.16 Å"}, "shortest_distances_of_other_pairs_Å": {"Cs–Bi": 3.71}, "lowest_mixture_of_other_formulas": [{"formula": "Li7BiO6", "space_group": "P1", "share_of_atoms": 0.667, "formation_energy_eV_per_atom": -1.826, "structure_is_from": "the Materials Project"}, {"formula": "Cs3BiO4", "space_group": "P-1", "share_of_atoms": 0.191, "formation_energy_eV_per_atom": -1.389, "structure_is_by_analogy": true}, {"formula": "Li2O", "space_group": "Fm-3m", "share_of_atoms": 0.143, "formation_energy_eV_per_atom": -1.982, "structure_is_from": "the Materials Project"}], "energy_above_that_mixture_meV_per_atom": -45}, "structure": {"cell": {"a": 8.535, "c": 7.417}, "sites": [["Cs", "3a", 0, 0, 0], ["Li", "18g", 0.3434, 0, 0.5], ["Bi", "3b", 0, 0, 0.5], ["O", "18h", 0.1232, 0.8768, 0.652]], "relaxed_in": "r²SCAN", "before_relaxation": {"source": "a calculated one, made by putting other elements into a structure from the Materials Project or the Crystallography Open Database and relaxing it with the learned potential PET-OMat", "space_group": "R-3m", "cell": {"a": 8.654, "c": 7.487}, "sites": [["Cs", "3a", 0, 0, 0], ["Li", "18g", 0.3426, 0, 0.5], ["Bi", "3b", 0, 0, 0.5], ["O", "18h", 0.1242, 0.8758, 0.6522]]}}, "notes_on_the_results": {"notes": ["Through its 4 O, Li shares edges with 3 Li and 1 Bi, and corners with 6 Li (Li–O–Li 95 to 139°) and 2 Bi. Through its 6 O, Bi shares edges with 6 Li, and corners with 12 Li. That count leaves out Cs.", "The relaxed crystal is itself among the listed phases, one built by analogy with a form of KLi₆BiO₆.", "No moments survive from a start with parallel spins.", "The band gap is direct, at Γ."]}, "run_times": {"relaxation_and_ground_state": ["The learned potential PET-MAD, first guess at the structure, which DFT may not use (14 atoms): 20 s on 4 vCPUs (Intel Xeon).", "r²SCAN single point, 3 runs (14 atoms): from 6 s (54 k-points) to 10 s (7×7×7 k-mesh) on 4 vCPUs, summing to 25 s.", "r²SCAN relaxation (14 atoms, 4×4×4 k-mesh, 6 steps): 9 s on 4 vCPUs (Intel Xeon).", "r²SCAN single point with band energies, 2 runs (14 atoms, 4×4×4 k-mesh): 4 s (bands at 3 k-points) and 10 s (bands at 63 k-points) on 4 vCPUs (Intel Xeon).", "r²SCAN+SOC single point with band energies (14 atoms, 54 k-points, bands at 7 k-points): 5 s on 16 vCPUs (AMD EPYC).", "Together these used 5.9 vCPU-minutes."]}}